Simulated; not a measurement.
{"formula": "C13H14N2", "space_group": "P-1", "property": "relaxed structure and formation energy", "method": {"name": "r²SCAN+rVV10", "program": "dft", "known_error": "On molecular and organic crystals with hydrogen in our tests, none with a Hubbard U, it put 14 formation energies 0.1 eV per atom below their measured enthalpies, and made volumes 5% too small, on average. Its competing phases and elements may have used any of our builds. Put on one zero, their energies agreed within 0.13 meV per atom in nine of ten, but about one magnetic run in fifty ended in another state."}, "notes": ["DFT took every step of the relaxation. No distortion of lower symmetry was looked for, except any that an order of spins or orbitals brings, so the crystal may be unstable against one.", "The hull is built from a list of measured and predicted phases of these elements, in the same method. Most of those were relaxed by a learned potential and then loosely by DFT, which in a few left the potential's cell as it was.", "The formation energy leaves out zero-point energy, which matters with so much hydrogen, and in our tests those of compounds rich in N–H bonds lay 0.06 to 0.19 eV per atom below their measured enthalpies.", "The cohesive energy is relative to free atoms, and not to free molecules.", "An organic compound can lie far above the hull and still keep, since its bonds change only over high barriers.", "The groups are judged by their atoms' distances, and leave out bonds to metals.", "A label such as C1 counts that element's sites, in the structure's order.", "The formation energy is relative to graphite, H₂ molecules and N₂ molecules.", "Our list of phases has no other structure of this formula, so none was compared.", "In a crystal of molecules, the gap in r²SCAN+rVV10 was typically 35 to 45% narrower than by G₀W₀ in our tests."], "caution": "Some of these results are doubtful; see the notes after them.", "values": {"formation_energy_eV_per_atom": -0.054, "energy_above_hull_meV_per_atom": 135, "cohesive_energy_eV_per_atom": 4.97, "band_gap_eV": 3.13, "gap_is_direct": true, "least_direct_gap_eV": 3.13, "density_g_per_cm3": 1.26, "volume_Å3_per_atom": 9.02, "magnetic_order": "none", "covalent_groups_of_non_metals_per_formula_unit": {"C13H14N2": 1}, "dimensions_of_bonding": 0, "is_polar": false, "nearest_neighbours_Å": {"H–N": 1.03, "C–H": 1.08, "C–N": 1.33, "C–C": 1.38}, "neighbours": {"C1, C2, C8, C10, C11 and C13": "1 H at 1.08 to 1.09 Å and 2 C at 1.38 to 1.40 Å (C–C–C 118 to 121°)", "C3 and C7": "3 C at 1.39 to 1.50 Å", "C4": "1 H at 1.08 Å, 1 N at 1.33 Å and 1 C at 1.38 Å (N–C–C 124°)", "C5 and C9": "3 H at 1.09 Å and 1 C at 1.50 Å", "C6": "2 N at 1.35 and 1.37 Å and 1 C at 1.40 Å", "C12": "2 C at 1.40 Å and 1 N at 1.40 Å", "H1, H2, H3, H4, H5, H6, H7, H8, H9, H10, H11, H12 and H13": "1 C at 1.08 to 1.09 Å", "H14": "1 N at 1.03 Å, facing 1 N at 1.87 Å (N–H···N 170°)", "N1": "2 C at 1.33 and 1.35 Å (118° apart)", "N2": "1 H at 1.03 Å and 2 C at 1.37 and 1.40 Å (C–N–C 127°)"}, "lowest_mixture_of_other_formulas": [{"formula": "C", "share_of_atoms": 0.379}, {"formula": "CH4", "space_group": "I-43m", "share_of_atoms": 0.345, "formation_energy_eV_per_atom": -0.258, "structure_is_from": "the Materials Project"}, {"formula": "NH3", "space_group": "P2_13", "share_of_atoms": 0.276, "formation_energy_eV_per_atom": -0.365, "structure_is_from": "the Materials Project"}], "energy_above_that_mixture_meV_per_atom": 135}, "structure": {"cell": {"a": 6.944, "b": 7.361, "c": 10.74, "alpha": 106.84, "beta": 92.35, "gamma": 93.97}, "sites": [["C", "2i", 0.0068, 0.2929, 0.1483], ["C", "2i", 0.0328, 0.2435, 0.92], ["C", "2i", 0.0771, 0.7762, 0.9792], ["C", "2i", 0.1924, 0.3808, 0.167], ["C", "2i", 0.2115, 0.8071, 0.4641], ["C", "2i", 0.2212, 0.3334, 0.948], ["C", "2i", 0.2459, 0.0176, 0.5264], ["C", "2i", 0.2678, 0.1404, 0.449], ["C", "2i", 0.28, 0.8665, 0.0065], ["C", "2i", 0.2635, 0.0943, 0.6614], ["C", "2i", 0.309, 0.3345, 0.5066], ["C", "2i", 0.3044, 0.2903, 0.7202], ["C", "2i", 0.3278, 0.4104, 0.6414], ["H", "2i", 0.0283, 0.8041, 0.1797], ["H", "2i", 0.072, 0.7181, 0.7689], ["H", "2i", 0.0795, 0.771, 0.3999], ["H", "2i", 0.1974, 0.7308, 0.5369], ["H", "2i", 0.2603, 0.4398, 0.2647], ["H", "2i", 0.2547, 0.0827, 0.3435], ["H", "2i", 0.25, 0.0009, 0.7229], ["H", "2i", 0.2805, 1.0193, 0.055], ["H", "2i", 0.3323, 0.7553, 0.4054], ["H", "2i", 0.3284, 0.4294, 0.4469], ["H", "2i", 0.3623, 0.8048, 0.0709], ["H", "2i", 0.3556, 0.8477, 0.9172], ["H", "2i", 0.3613, 0.5621, 0.6866], ["H", "2i", 0.4566, 0.462, 0.8884], ["N", "2i", 0.2999, 0.4013, 0.0711], ["N", "2i", 0.3354, 0.3675, 0.8553]], "relaxed_in": "r²SCAN+rVV10", "before_relaxation": {"source": "a measured one from the Crystallography Open Database", "space_group": "P-1", "cell": {"a": 7.18, "b": 7.651, "c": 10.812, "alpha": 106.96, "beta": 91.86, "gamma": 95.72}, "sites": [["C", "2i", 0.0076, 0.2937, 0.14], ["C", "2i", 0.0411, 0.2431, 0.9161], ["C", "2i", 0.0702, 0.7759, 0.9864], ["C", "2i", 0.1871, 0.3801, 0.1614], ["C", "2i", 0.2155, 0.8179, 0.4648], ["C", "2i", 0.2241, 0.3313, 0.9457], ["C", "2i", 0.2506, 0.0223, 0.5271], ["C", "2i", 0.2664, 0.1407, 0.452], ["C", "2i", 0.2683, 0.8666, 0.0154], ["C", "2i", 0.2718, 0.0962, 0.6602], ["C", "2i", 0.3049, 0.3279, 0.5087], ["C", "2i", 0.3085, 0.2849, 0.7187], ["C", "2i", 0.3255, 0.3997, 0.6414], ["H", "2i", 0.0056, 0.803, 0.1698], ["H", "2i", 0.0613, 0.7182, 0.7909], ["H", "2i", 0.0944, 0.7875, 0.4189], ["H", "2i", 0.2196, 0.7564, 0.5304], ["H", "2i", 0.2357, 0.4284, 0.2468], ["H", "2i", 0.251, 0.0937, 0.3622], ["H", "2i", 0.2614, 0.0179, 0.7119], ["H", "2i", 0.2691, 0.9972, 0.0331], ["H", "2i", 0.3103, 0.7793, 0.4053], ["H", "2i", 0.3171, 0.4059, 0.4569], ["H", "2i", 0.3222, 0.8406, 0.0897], ["H", "2i", 0.3405, 0.8202, 0.9422], ["H", "2i", 0.3509, 0.5261, 0.679], ["H", "2i", 0.439, 0.437, 0.8827], ["N", "2i", 0.2974, 0.3996, 0.0678], ["N", "2i", 0.3401, 0.36, 0.854]]}}, "measured": ["Measured at an unlisted temperature: a = 7.180 Å, b = 7.651 Å, c = 10.812 Å, α = 106.96°, β = 91.86° and γ = 95.72° (Fairuz et al., Acta Crystallographica E, 2011; COD 2232326). The relaxed volume is 7.3% smaller. In the measured cell, the relaxed fractional coordinates put every atom but H within 0.13 Å of its measured place, and every H within 0.44 Å. A measured place of H is often rough, above all where it was found with X-rays, which hardly see H and put it too near the atom that it is bonded to."], "notes_on_the_results": {"notes": ["Its volume ends 7% smaller than in the measured structure from which it began. The calculation leaves out thermal and zero-point expansion.", "The strongest bonds, judged by their lengths, form separate C₁₃H₁₄N₂ groups, and the shortest contact between those is H–N at 1.87 Å. Between atoms other than H it is N–N at 2.90 Å.", "Started from a learned potential's guess instead, DFT ends with 10 of the 58 atoms over 0.15 Å from the places that are given, by up to 0.82 Å for H. That is 13 meV lower for all 58 atoms together, though on another k-mesh.", "No moments survive from a start with parallel spins.", "The band gap is direct, at the zone-boundary point k = (0, 0.5, 0). Here k is in the reciprocal axes of the conventional cell."]}, "run_times": {"relaxation_and_ground_state": ["The learned potential PET-MAD, first guess at the structure, which DFT may not use (58 atoms): 44 s on 4 vCPUs (AMD EPYC).", "r²SCAN+rVV10 single point, 2 runs (58 atoms, 18 k-points, spin-polarised): 10 to 12 s each on 16 vCPUs (AMD EPYC).", "r²SCAN+rVV10 relaxation, 6 runs (58 atoms): from 9 s (18 k-points, 2 steps) to 31 s (18 k-points, 14 steps) on 16 vCPUs (AMD EPYC), summing to 2.1 min.", "r²SCAN+rVV10 single point with band energies, 2 runs (58 atoms, 18 k-points): 14 s (bands at 24 k-points) and 23 s (bands at 82 k-points) on 16 vCPUs (AMD EPYC).", "Together these used 53 vCPU-minutes."]}}